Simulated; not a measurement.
{"formula": "Sc7Hf", "space_group": "Fm-3m", "property": "optical response and colour of a metal", "method": {"name": "r²SCAN", "program": "dft", "known_error": "In our tests on 21 metals, its reflectance near 633 nm missed the measured one by 4 percentage points in the median, but by 19 to 28 in copper, TiN and AuAl₂, and in an earlier test by 38 in VN."}, "notes": ["The spectrum is that of independent particles, without local fields or spin–orbit coupling. The free electrons' damping isn't calculated, but taken as 0.1 eV. The transitions between bands are smeared by 0.1 eV, and their lifetimes, which would smooth peaks and dips, are left out.", "A reflectance is a flat surface's at normal incidence, and the colour is that of its mirror reflection in daylight. They and ε are means over polarisations. The film is free-standing and has that mean ε, and the sunlight is AM1.5G. The sphere is far smaller than the wavelength, and a value for a range is a mean over photon energy.", "These are the figures of the magnetic order that is given, and can change much with that order. The plasma energy and colour can be far off if the moments are false.", "The lowest plasmon is taken as the first energy at which ε₁ rises through zero with an ε₂ under 2, or under 5 if that zero is sharp. The strongest peak of energy loss can lie far higher."], "caution": "The crystal's structure or ground state is in some doubt; see the notes after the results.", "values": {"unscreened_plasma_energy_of_free_electrons_eV": 2.82, "lowest_plasmon_eV": 7.61, "interband_onset_eV": null, "reflectance_percent": {"450 nm": 43, "550 nm": 50, "633 nm": 55, "650 nm": 56}, "permittivity_at_633_nm": {"ε1": -4.8, "ε2": 13}, "interband_ε2": {"0.5 eV": 60, "0.75 eV": 33, "1 eV": 27, "1.25 eV": 26, "1.5 eV": 21, "2 eV": 12, "3 eV": 9.3, "5 eV": 3.2}, "plasmonic_quality_−ε1/ε2_at_633_nm": 0.37, "colour_CIELAB": {"L*": 76, "a*": 3, "b*": 8, "C*": 8}, "sunlight_absorbed_by_an_opaque_piece_percent": 43, "daylight_through_a_10_nm_film_percent": 38, "absorption_of_a_small_sphere_in_water_um2_per_um3": {"400 to 700 nm": 24, "700 to 1350 nm": 6.5}, "mean_interband_ε2_from_800_to_2500_nm": 31}, "structure": {"cell": {"a": 9.228}, "sites": [["Sc", "4a", 0, 0, 0], ["Sc", "24d", 0, 0.25, 0.25], ["Hf", "4b", 0.5, 0.5, 0.5]], "relaxed_in": "r²SCAN", "starting_structure": "a calculated one from the Alexandria database"}, "ground_state": {"method": "r²SCAN", "program": "dft", "energy_above_hull_meV_per_atom": 113, "magnetic_order": "ferromagnetic", "kind_of_order_is_decided_in_this_method": false}, "notes_on_the_results": {"notes": ["The mean ε₁ first rises through zero at 3.29 eV, but with an ε₂ of 8.6 that is too damped to count as a plasmon. The lowest zero that is sharp, or has little loss, is the plasmon at 7.61 eV.", "Up to 8 eV, the mean ε₂ of the transitions between bands has a local peak of 7.3 at 6.8 eV. It is already over 1 at 0.3 eV, the lowest energy that is looked at, so no onset is given. A clear window, in which it stays under 1 just above the plasmon, is looked for only where the plasmon lies under 5 eV.", "The absorption of a small sphere of it in water has no strong, clear peak between 0.5 and 5 eV, but rises to 163 μm² per μm³ by 5 eV. The sphere's plasmon needs ε₁ near −3.5 and a small ε₂.", "The remaining notes are on the crystal's structure and ground state.", "The magnetic order is undecided, since the lowest states are too close to rank with confidence. DFT often gives a metal weak moments that the real one lacks, so this one's may not be real."]}, "run_times": {"this_property": ["r²SCAN single point with independent-particle optics (8 atoms, 8×8×8 k-mesh, 150 bands, k·p interpolation between the k-points, spin-polarised): 85 s on 4 vCPUs (AMD EPYC)."]}}